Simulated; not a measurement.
{"formula": "Rb6MgS4", "space_group": "P6_3mc", "property": "phonon spectrum", "method": {"name": "harmonic phonons by finite displacements in r²SCAN+rVV10", "program": "The DFT code for the forces and phonopy 4.13 for the interpolation, with our own scripts for the force constants and sums", "known_error": "In our tests of r²SCAN on insulators without moments, the highest optical frequency at Γ, without any longitudinal shift, was typically 1.3% from the measured one (91 crystals) and the entropy at 298 K 1.2% (62), with nine in ten within about 6 and 4%, but one soft polar mode was 30% too low."}, "notes": ["The force constants are from frozen waves at 4 distinct wavevectors, on a superlattice that is at least 15 Å across.", "The LO–TO splitting is from Born charges and ε∞ found by perturbation theory with r²SCAN.", "The optical frequencies at Γ are without the shift of the longitudinal modes.", "The sums over the modes are given whether or not the crystal survives to each temperature, and leave out anharmonicity and thermal expansion.", "An instability between the calculated wavevectors could be missed, as could a weak one to a uniform strain.", "The Debye temperature is that of a Debye spectrum with the same mean frequency, and can lie far from the usual one, which rests on the sound waves.", "The dispersion's lines are in the reciprocal axes of the conventional cell, and run from Γ up to the wave that doubles the primitive cell. A point with * is interpolated, which is least sure for the lowest branches, and can make a real mode imaginary. At ζ = 0 the longitudinal modes have their shift for that direction.", "The remaining notes are on the crystal's structure and ground state.", "The gap in r²SCAN+rVV10 is typically 20 to 30% too narrow, by our tests."], "values": {"has_imaginary_modes": false, "highest_frequency_cm-1": 329, "optical_frequencies_at_gamma_cm-1": [46, 46, 49, 49, 56, 56, 60, 61, 65, 65, 65, 65, 69, 70, 71, 71, 75, 76, 76, 78, 80, 80, 80, 80, 85, 87, 87, 88, 90, 90, 98, 98, 102, 136, 136, 139, 139, 140, 140, 148, 148, 149, 149, 155, 156, 170, 170, 175, 175, 186, 186, 194, 202, 208, 208, 254, 256, 296, 296, 296, 297, 303, 303], "highest_longitudinal_frequency_at_gamma_cm-1": 329, "frequencies_at_zone_boundary_cm-1": {"M": [28, 30, 39, 42, 50, 50, 50, 54, 55, 60, 60, 61, 62, 68, 69, 69, 69, 69, 72, 73, 77, 78, 80, 80, 82, 84, 84, 86, 86, 88, 88, 89, 93, 95, 95, 98, 136, 136, 138, 142, 143, 147, 148, 150, 151, 155, 156, 159, 171, 171, 175, 176, 190, 193, 194, 203, 204, 210, 255, 255, 294, 295, 295, 302, 305, 328], "A": [30, 30, 30, 30, 51, 51, 51, 51, 54, 54, 60, 60, 60, 60, 65, 65, 68, 68, 76, 76, 76, 76, 78, 78, 80, 80, 82, 82, 82, 82, 93, 93, 95, 95, 95, 95, 140, 140, 140, 140, 149, 149, 149, 149, 150, 150, 156, 156, 173, 173, 173, 173, 199, 199, 199, 199, 201, 201, 256, 256, 299, 299, 299, 299, 314, 314], "L": [34, 34, 36, 36, 42, 42, 49, 49, 56, 56, 57, 57, 63, 63, 70, 70, 70, 70, 73, 73, 75, 75, 80, 80, 80, 80, 86, 86, 87, 87, 92, 92, 98, 98, 99, 99, 139, 139, 139, 139, 142, 142, 148, 148, 149, 149, 155, 155, 176, 176, 178, 178, 194, 194, 196, 196, 202, 202, 256, 256, 299, 299, 303, 303, 312, 312]}, "dispersion_cm-1": {"(ζ, 0, 0)": {"ζ = 0": [0, 0, 0, 46, 46, 49, 49, 56, 56, 60, 61, 65, 65, 65, 65, 69, 70, 71, 71, 75, 76, 76, 78, 80, 80, 80, 80, 85, 87, 88, 88, 90, 90, 98, 98, 102, 136, 136, 139, 139, 140, 147, 148, 148, 149, 155, 156, 167, 170, 170, 175, 180, 186, 194, 197, 202, 208, 208, 254, 256, 296, 296, 296, 297, 303, 329], "ζ = 1/4*": [17, 18, 33, 44, 49, 49, 50, 52, 53, 60, 60, 61, 64, 67, 67, 69, 70, 72, 72, 76, 77, 77, 79, 79, 81, 81, 83, 85, 87, 87, 89, 90, 90, 97, 97, 100, 136, 136, 139, 141, 141, 147, 148, 149, 150, 155, 156, 164, 170, 173, 174, 178, 187, 192, 198, 201, 206, 210, 255, 256, 294, 295, 296, 300, 305, 329], "ζ = 1/2": [28, 30, 39, 42, 50, 50, 50, 54, 55, 60, 60, 61, 62, 68, 69, 69, 69, 69, 72, 73, 77, 78, 80, 80, 82, 84, 84, 86, 86, 88, 88, 89, 93, 95, 95, 98, 136, 136, 138, 142, 143, 147, 148, 150, 151, 155, 156, 159, 171, 171, 175, 176, 190, 193, 194, 203, 204, 210, 255, 255, 294, 295, 295, 302, 305, 328]}, "(ζ, ζ, 0)": {"ζ = 0": [0, 0, 0, 46, 46, 49, 49, 56, 56, 60, 61, 65, 65, 65, 65, 69, 70, 71, 71, 75, 76, 76, 78, 80, 80, 80, 80, 85, 87, 88, 88, 90, 90, 98, 98, 102, 136, 136, 139, 139, 140, 147, 148, 148, 149, 155, 156, 167, 170, 170, 175, 180, 186, 194, 197, 202, 208, 208, 254, 256, 296, 296, 296, 297, 303, 329], "ζ = 1/3*": [36, 36, 40, 40, 43, 50, 52, 54, 54, 56, 60, 60, 67, 68, 68, 68, 69, 69, 73, 77, 77, 79, 79, 80, 80, 82, 85, 86, 86, 86, 88, 89, 93, 93, 97, 97, 136, 136, 140, 143, 143, 147, 149, 149, 151, 153, 157, 157, 170, 174, 174, 174, 191, 194, 194, 200, 208, 208, 255, 255, 295, 295, 296, 304, 304, 327], "ζ = 1/2": [28, 30, 39, 42, 50, 50, 50, 54, 55, 60, 60, 61, 62, 68, 69, 69, 69, 69, 72, 73, 77, 78, 80, 80, 82, 84, 84, 86, 86, 88, 88, 89, 93, 95, 95, 98, 136, 136, 138, 142, 143, 147, 148, 150, 151, 155, 156, 159, 171, 171, 175, 176, 190, 193, 194, 203, 204, 210, 255, 255, 294, 295, 295, 302, 305, 328]}, "(0, 0, ζ)": {"ζ = 0": [0, 0, 0, 46, 46, 49, 49, 56, 56, 60, 61, 65, 65, 65, 65, 69, 70, 71, 71, 75, 76, 76, 79, 80, 80, 80, 80, 85, 87, 87, 88, 90, 90, 98, 98, 102, 136, 139, 139, 140, 140, 148, 148, 149, 149, 155, 156, 165, 170, 170, 175, 175, 186, 186, 202, 205, 208, 208, 254, 256, 296, 296, 297, 303, 303, 324], "ζ = 1/4*": [19, 19, 32, 42, 42, 46, 46, 55, 55, 58, 60, 60, 63, 63, 63, 68, 68, 73, 73, 76, 76, 79, 79, 79, 79, 79, 79, 84, 85, 85, 88, 91, 91, 98, 98, 101, 139, 139, 140, 140, 140, 148, 148, 149, 149, 155, 156, 160, 171, 171, 174, 174, 191, 191, 200, 204, 206, 206, 255, 257, 297, 297, 302, 302, 303, 321], "ζ = 1/2": [30, 30, 30, 30, 51, 51, 51, 51, 54, 54, 60, 60, 60, 60, 65, 65, 68, 68, 76, 76, 76, 76, 78, 78, 80, 80, 82, 82, 82, 82, 93, 93, 95, 95, 95, 95, 140, 140, 140, 140, 149, 149, 149, 149, 150, 150, 156, 156, 173, 173, 173, 173, 199, 199, 199, 199, 201, 201, 256, 256, 299, 299, 299, 299, 314, 314]}}, "density_of_states": {"bin_width_cm-1": 20, "percent_of_modes": [0, 5, 12, 19, 18, 0, 5, 13, 6, 5, 4, 0, 3, 0, 4, 5, 1]}, "mean_frequency_cm-1": 128, "mean_frequency_by_element_cm-1": {"Rb": 76, "Mg": 254, "S": 175}, "debye_temperature_of_the_mean_frequency_K": 246, "widest_gap_cm-1": 44, "branch_groups": [{"branches": 36, "range_cm-1": [0, 102], "kinetic_energy_percent": {"Rb": 93}}, {"branches": 22, "range_cm-1": [136, 210], "kinetic_energy_percent": {"S": 82, "Rb": 11}}, {"branches": 2, "range_cm-1": [254, 257], "kinetic_energy_percent": {"S": 97}}, {"branches": 6, "range_cm-1": [294, 329], "kinetic_energy_percent": {"Mg": 69, "S": 30}}], "zero_point_energy_meV_per_atom": 23.9, "vibrational_free_energy_meV_per_atom": {"50 K": 23, "100 K": 16, "200 K": -11, "298 K": -49, "600 K": -210, "1000 K": -484}, "vibrational_entropy_J_per_K_mol_atoms": {"50 K": 7.5, "100 K": 18.1, "200 K": 32.6, "298 K": 42.0, "600 K": 59.0, "1000 K": 71.7}, "isochoric_heat_capacity_J_per_K_mol_atoms": {"50 K": 11.6, "100 K": 18.6, "200 K": 22.8, "298 K": 23.9, "600 K": 24.7, "1000 K": 24.8}, "isochoric_specific_heat_at_298_K_J_per_g_K": 0.395, "mean_on_site_force_constant_N_per_m": {"Rb": 34, "Mg": 101, "S": 65}, "rms_displacement_along_one_axis_at_298_K_Å": {"Rb": 0.156, "Mg": 0.119, "S": 0.134}, "rms_displacement_along_one_axis_at_0_K_Å": {"Rb": 0.055, "Mg": 0.059, "S": 0.06}, "rms_displacement_by_axis_at_298_K_Å": {"Rb": {"c": 0.164, "perpendicular to c": 0.152}, "Mg": {"c": 0.126, "perpendicular to c": 0.116}, "S": {"c": 0.139, "perpendicular to c": 0.131}}}, "structure": {"cell": {"a": 10.242, "c": 7.921}, "sites": [["Rb", "6c", 0.1465, 0.8535, 0], ["Rb", "6c", 0.4709, 0.5291, 0.3157], ["Mg", "2b", "1/3", "2/3", 0.7029], ["S", "2b", "1/3", "2/3", 0.0181], ["S", "6c", 0.1989, 0.8011, 0.6056]], "relaxed_in": "r²SCAN+rVV10", "starting_structure": "a calculated one from the Alexandria database"}, "ground_state": {"method": "r²SCAN+rVV10", "program": "dft", "energy_above_hull_meV_per_atom": 0, "magnetic_order": "none"}, "notes_on_the_results": {"notes": ["The zone's boundary is listed only where a wave doubles the cell. The softest mode there has 78% of its kinetic energy on Rb and 18% on S, and moves the atoms mostly perpendicular to c."]}, "run_times": {"this_property": ["r²SCAN+rVV10 single point (22 atoms, 48 k-points): 74 s on 4 vCPUs (Intel Xeon).", "r²SCAN+rVV10 single point, 62 runs: from 10 s (22 atoms, 48 k-points) to 1.8 min (44 atoms, 24 k-points) on 16 vCPUs, summing to 58 min.", "r²SCAN DFPT permittivity and Born charges with their ground state (22 atoms, 36 k-points, further k-points of its own for the field's response): 46 s on 16 vCPUs (Intel Xeon).", "phonopy, phonon spectrum and thermal properties from given force constants (22 atoms): 6 s on 4 vCPUs (Intel Xeon).", "phonopy, phonon density of states from given force constants (22 atoms): 2 s on 4 vCPUs (Intel Xeon).", "phonopy, phonon dispersion from given force constants (22 atoms): 3 s on 4 vCPUs (Intel Xeon).", "Together these used 16 vCPU-hours."]}}